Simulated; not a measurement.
{"material": "amorphous SiO₂/largely crystalline HfO₂ with an oxide layer of Sn, at 3.6×10¹⁴ cations/cm²", "family": "thinner and thicker dipole layers between amorphous silica and largely crystalline hafnia", "design": {"dopant": "Sn", "codopant": null, "share": 50, "cations": 4}, "added_cations_1e14_per_cm2": {"Sn": 3.63}, "method": "Learned potentials made this structure. NEP89 quenched the two films, and PET-MAD relaxed them, and then, with every mass set to 25 u, melted the middle of the stack at 5000 K, held it at 3200 K for 4.5 ps, cooled it to 1400 K in 9 ps and then to 100 K, and relaxed it. r²SCAN at 500 eV (PAW, Γ point, dipole correction) then relaxed it for up to 12 steps, towards 0.12 eV/Å. Atoms tagged 0 stayed where the potentials put them, and those tagged 2 moved as one body. The undoped stacks' and crystalline oxides' values were calculated beforehand in the DFT code, with the same PAW files. A threshold shift is the vacuum step of a blank, which is the same stack with a layer of HfO₂, less this stack's. The blank's layer has as many cations as this one. What HSE06 adds to the blank is taken from a blank with eight. No cell was tested for whether bonds still join the silica to the hafnia.", "check_against_measurements": "At this dose the method failed its check. With La, Al and Y, mean shifts from the blank were 0.165 V off, where predicting no shift gives 0.166, though the three came out in the measured order. From the stack with no layer, which wasn't the check's zero, they were 0.05 V off. The measured values were interpolated or scaled from other doses, and the other elements and quantities are unchecked at this one. No measured shift was compared for Sn.", "limits": "There is no silicon channel, gate metal or fixed charge, and the layer was put at the interface by hand. The potentials have no explicit long-range electrostatics. PET-MAD's energies favour large dipoles more than r²SCAN's do, so it probably exaggerates differences between layers. The slab's free faces can set its gap. The melt's height is fixed by an assumed volume for each oxide, which the added thickness mostly repeats.", "note": "This is one small glass. Its step scatters from glass to glass by 0.6 to 1.2 V, depending on the layer, so only the mean of many is a prediction. A state's shares are as the DFT code divides it among the atoms, and another division would give other shares.", "zero_of_the_shifts": "The blank only adds HfO₂ to HfO₂, which should shift nothing, yet its vacuum step lies 0.21 ± 0.05 V from that of the stack with no layer, for an unknown cause. So the zero of these shifts is unsure by about that much, and those from the blank were mostly more negative than the measured ones. This layer's mean shift is negative from the blank and positive from the stack with no layer, so the calculation doesn't show which way it moves a threshold.", "threshold_shift_of_all_cells_V": {"mean": -0.082, "standard_error": 0.066, "cells": 118, "mean_from_the_stack_with_no_layer": 0.111}, "r2SCAN": {"vacuum_step_hafnia_less_silica_eV": -1.126, "slab_gap_eV": 1.659, "highest_filled_state_shares": {"O": 0.95, "Si": 0.0, "Hf": 0.05, "Sn": 0.0}, "lowest_empty_state_shares": {"O": 0.54, "Si": 0.02, "Hf": 0.04, "Sn": 0.41}, "threshold_shift_V": -0.122, "largest_force_left_eV_per_angstrom": 0.036, "dopants": {"Sn": {"effective_coordination_number": 5.04, "oxygen_bond_angstrom": 2.043, "share_of_its_oxygens_on_Si": 0.26, "share_of_its_oxygens_on_Hf": 0.84}}, "Si_O_Si_bridges": 42, "oxygens_on_one_Si": 12, "O_O_bonds": 0}, "structure_from_the_learned_potentials": {"cell_angstrom": [10.5, 10.5, 28.0], "elements": "O O O O O O O O O O Si O O Si O Si O Si Si Si O O Si O Si Si O O O O O O O O O Si Si Si Si O O O O Si Si Si Si O O O O O O Si O Si Si Si O Si Si O O O Si O O O O O O O Hf O O Hf O O O Hf Hf O Hf O Hf Hf Hf Hf O Hf O O Hf O O O Hf Hf Hf O O O O O O O O O O O O Hf Hf O Hf Hf O O O Hf O O Hf O O O O O Hf O O O O O O Hf O O Hf O O O O Hf Sn O O O O Sn Sn O Sn O O O", "tags": "000000101001100110010111001110000001011111110011010100101011101010111111111211222211112211212122112222211112221211221211111121212122122122112222111111111111", "positions_angstrom": [[5.554, 1.892, 6.264], [6.562, 4.452, 5.756], [10.26, 9.547, 7.701], [0.335, 1.472, 8.82], [4.855, 10.169, 7.628], [3.696, 0.195, 5.288], [1.201, 4.77, 10.06], [0.95, 10.071, 5.374], [8.33, 4.863, 18.758], [6.982, 8.707, 7.729], [5.445, 3.518, 6.558], [9.738, 6.519, 13.678], [5.667, 9.096, 12.86], [2.313, 3.588, 6.192], [0.058, 5.784, 7.967], [3.494, 7.094, 9.582], [2.669, 3.381, 11.644], [0.138, 5.9, 6.352], [1.889, 1.726, 8.424], [5.478, 5.269, 14.168], [4.656, 7.613, 8.533], [2.399, 6.578, 8.507], [1.318, 8.508, 10.816], [8.162, 3.888, 9.586], [2.177, 0.62, 5.748], [10.296, 10.442, 9.03], [4.132, 1.922, 14.231], [3.486, 0.915, 11.948], [9.243, 2.232, 11.31], [8.821, 9.131, 5.671], [3.919, 3.954, 6.1], [5.776, 3.847, 8.148], [0.394, 7.495, 6.002], [2.238, 0.575, 7.356], [6.264, 9.827, 5.488], [6.605, 9.405, 11.596], [7.304, 8.705, 6.116], [3.541, 2.191, 10.984], [0.998, 6.096, 9.169], [10.421, 1.878, 16.395], [8.901, 0.06, 9.827], [7.167, 3.579, 12.008], [2.911, 8.316, 10.49], [2.246, 4.882, 11.294], [7.601, 5.665, 6.198], [6.919, 4.729, 8.952], [8.702, 0.709, 11.31], [8.029, 8.569, 11.832], [7.612, 5.646, 7.82], [3.471, 5.846, 10.718], [9.173, 5.46, 5.751], [0.862, 8.488, 12.346], [2.057, 3.175, 7.739], [10.387, 9.056, 6.158], [0.891, 9.856, 10.061], [5.102, 0.3, 6.144], [5.749, 4.147, 11.433], [5.566, 8.991, 8.494], [1.419, 5.394, 12.608], [3.1, 0.866, 13.524], [8.55, 3.656, 11.136], [7.103, 7.134, 5.661], [6.131, 5.262, 10.281], [1.957, 2.213, 5.325], [10.375, 5.142, 13.071], [1.336, 4.87, 5.842], [5.925, 9.253, 10.087], [9.5, 4.782, 11.754], [4.998, 2.876, 10.794], [0.469, 7.285, 10.121], [2.971, 1.67, 9.59], [7.14, 0.482, 11.654], [4.704, 8.723, 14.668], [4.987, 4.765, 12.714], [7.138, 5.01, 14.226], [1.333, 7.316, 21.18], [6.041, 9.768, 15.915], [9.975, 6.0, 16.542], [8.333, 5.95, 22.656], [10.083, 4.651, 22.285], [4.835, 2.067, 21.183], [4.835, 5.947, 22.652], [8.051, 9.977, 15.69], [8.657, 10.158, 17.49], [2.86, 0.991, 18.587], [8.347, 6.255, 15.403], [6.581, 9.9, 22.282], [6.586, 4.654, 22.283], [8.4, 7.343, 19.065], [5.517, 0.381, 17.689], [6.582, 8.427, 20.89], [8.199, 1.381, 14.561], [1.332, 2.065, 21.184], [1.382, 10.11, 18.198], [1.332, 8.756, 22.705], [8.331, 0.698, 22.66], [6.575, 6.3, 18.573], [10.166, 0.723, 18.431], [10.081, 9.901, 22.283], [3.084, 3.176, 20.899], [10.083, 3.177, 20.897], [8.33, 8.756, 22.702], [4.836, 3.507, 22.709], [4.868, 7.301, 19.053], [9.944, 9.824, 14.837], [6.984, 6.672, 16.686], [5.716, 4.516, 18.369], [4.83, 0.698, 22.655], [10.083, 8.427, 20.893], [3.083, 8.428, 20.893], [4.984, 6.721, 14.475], [8.332, 7.315, 21.178], [2.65, 4.802, 18.766], [3.241, 9.866, 14.034], [4.832, 7.315, 21.178], [3.084, 4.651, 22.285], [6.527, 1.966, 16.718], [1.334, 5.946, 22.653], [8.295, 3.914, 16.389], [7.267, 3.315, 18.224], [1.302, 7.098, 19.016], [1.982, 3.909, 15.564], [9.537, 8.573, 13.131], [3.221, 6.02, 17.506], [8.334, 3.508, 22.709], [3.864, 0.997, 16.733], [10.08, 5.898, 20.697], [8.516, 1.947, 19.038], [8.333, 2.064, 21.185], [3.141, 3.105, 17.861], [1.332, 3.505, 22.712], [3.075, 0.649, 20.698], [3.548, 8.38, 16.276], [3.083, 5.9, 20.699], [10.079, 0.649, 20.7], [3.125, 7.998, 18.082], [4.832, 8.755, 22.706], [6.58, 0.649, 20.699], [0.195, 3.917, 16.279], [4.138, 9.767, 18.575], [1.33, 0.696, 22.657], [6.585, 5.899, 20.695], [6.586, 3.178, 20.896], [3.081, 9.902, 22.283], [7.122, 3.016, 15.077], [0.723, 4.518, 18.225], [4.962, 1.729, 19.064], [10.092, 4.001, 14.237], [9.654, 0.148, 12.52], [3.611, 2.873, 15.896], [9.969, 6.124, 18.614], [1.616, 1.508, 13.793], [10.293, 1.214, 14.312], [5.224, 4.038, 15.295], [1.171, 1.984, 19.123], [8.133, 8.174, 14.776]]}, "structure_after_r2SCAN": {"cell_angstrom": [10.5, 10.5, 28.0], "elements": "O O O O O O O O O O Si O O Si O Si O Si Si Si O O Si O Si Si O O O O O O O O O Si Si Si Si O O O O Si Si Si Si O O O O O O Si O Si Si Si O Si Si O O O Si O O O O O O O Hf O O Hf O O O Hf Hf O Hf O Hf Hf Hf Hf O Hf O O Hf O O O Hf Hf Hf O O O O O O O O O O O O Hf Hf O Hf Hf O O O Hf O O Hf O O O O O Hf O O O O O O Hf O O Hf O O O O Hf Sn O O O O Sn Sn O Sn O O O", "tags": "000000101001100110010111001110000001011111110011010100101011101010111111111211222211112211212122112222211112221211221211111121212122122122112222111111111111", "positions_angstrom": [[5.554, 1.892, 6.264], [6.562, 4.452, 5.756], [10.26, 9.547, 7.701], [0.335, 1.472, 8.82], [4.855, 10.169, 7.628], [3.696, 0.195, 5.288], [1.224, 4.758, 10.041], [0.95, 10.071, 5.374], [8.394, 5.006, 18.683], [6.982, 8.707, 7.729], [5.445, 3.518, 6.558], [9.757, 6.584, 13.618], [5.71, 9.148, 12.839], [2.313, 3.588, 6.192], [0.058, 5.784, 7.967], [3.496, 7.093, 9.566], [2.697, 3.393, 11.632], [0.138, 5.9, 6.352], [1.889, 1.726, 8.424], [5.509, 5.36, 14.13], [4.656, 7.613, 8.533], [2.403, 6.573, 8.494], [1.334, 8.51, 10.806], [8.151, 3.873, 9.579], [2.177, 0.62, 5.748], [10.296, 10.442, 9.03], [4.182, 2.026, 14.154], [3.546, 0.931, 11.917], [9.269, 2.269, 11.305], [8.821, 9.131, 5.671], [3.919, 3.954, 6.1], [5.776, 3.847, 8.148], [0.394, 7.495, 6.002], [2.238, 0.575, 7.356], [6.264, 9.827, 5.488], [6.641, 9.451, 11.57], [7.304, 8.705, 6.116], [3.573, 2.212, 10.961], [1.006, 6.09, 9.164], [10.497, 2.0, 16.33], [8.904, 0.08, 9.823], [7.188, 3.604, 12.02], [2.918, 8.322, 10.461], [2.268, 4.889, 11.272], [7.601, 5.665, 6.198], [6.919, 4.729, 8.952], [8.722, 0.747, 11.3], [8.071, 8.632, 11.821], [7.612, 5.646, 7.82], [3.489, 5.852, 10.699], [9.173, 5.46, 5.751], [0.903, 8.519, 12.341], [2.057, 3.175, 7.739], [10.387, 9.056, 6.158], [0.892, 9.854, 10.053], [5.102, 0.3, 6.144], [5.77, 4.172, 11.432], [5.566, 8.991, 8.494], [1.438, 5.428, 12.57], [3.165, 0.932, 13.49], [8.561, 3.682, 11.126], [7.103, 7.134, 5.661], [6.153, 5.284, 10.28], [1.957, 2.213, 5.325], [10.389, 5.207, 13.015], [1.336, 4.87, 5.842], [5.946, 9.275, 10.075], [9.506, 4.832, 11.708], [5.027, 2.903, 10.784], [0.491, 7.275, 10.128], [2.985, 1.684, 9.579], [7.159, 0.533, 11.639], [4.786, 8.814, 14.656], [5.005, 4.813, 12.696], [7.17, 5.12, 14.164], [1.42, 7.489, 21.105], [6.135, 9.878, 15.879], [10.036, 6.123, 16.47], [8.42, 6.123, 22.58], [10.171, 4.824, 22.209], [4.923, 2.24, 21.108], [4.923, 6.12, 22.577], [8.139, 10.096, 15.663], [8.718, 10.308, 17.463], [2.931, 1.129, 18.506], [8.393, 6.345, 15.356], [6.669, 10.073, 22.207], [6.673, 4.827, 22.208], [8.484, 7.493, 18.978], [5.6, 0.511, 17.627], [6.669, 8.6, 20.815], [8.281, 1.501, 14.516], [1.42, 2.238, 21.109], [1.448, 10.267, 18.131], [1.419, 8.929, 22.63], [8.418, 0.871, 22.584], [6.644, 6.447, 18.5], [10.239, 0.876, 18.397], [10.168, 10.074, 22.208], [3.171, 3.35, 20.823], [10.171, 3.35, 20.821], [8.417, 8.93, 22.627], [4.924, 3.68, 22.634], [4.959, 7.472, 18.986], [10.032, 9.924, 14.82], [7.019, 6.81, 16.605], [5.773, 4.676, 18.313], [4.917, 0.871, 22.579], [10.171, 8.6, 20.818], [3.17, 8.601, 20.817], [5.006, 6.808, 14.425], [8.42, 7.488, 21.102], [2.751, 4.926, 18.715], [3.312, 9.952, 14.045], [4.92, 7.489, 21.103], [3.172, 4.824, 22.21], [6.62, 2.094, 16.645], [1.421, 6.119, 22.578], [8.349, 4.065, 16.318], [7.313, 3.457, 18.17], [1.361, 7.268, 18.944], [2.039, 4.006, 15.45], [9.583, 8.648, 13.12], [3.297, 6.152, 17.465], [8.421, 3.681, 22.634], [3.945, 1.124, 16.661], [10.168, 6.071, 20.622], [8.597, 2.117, 18.964], [8.421, 2.238, 21.109], [3.198, 3.238, 17.762], [1.42, 3.678, 22.637], [3.163, 0.822, 20.623], [3.621, 8.499, 16.246], [3.17, 6.073, 20.623], [10.166, 0.822, 20.624], [3.192, 8.136, 18.041], [4.92, 8.928, 22.631], [6.668, 0.822, 20.623], [0.283, 4.04, 16.221], [4.211, 9.92, 18.513], [1.417, 0.87, 22.582], [6.672, 6.072, 20.62], [6.673, 3.351, 20.82], [3.169, 10.076, 22.208], [7.204, 3.137, 15.007], [0.813, 4.668, 18.15], [5.068, 1.895, 18.976], [10.119, 4.079, 14.189], [9.69, 0.205, 12.503], [3.667, 2.981, 15.81], [10.045, 6.264, 18.54], [1.671, 1.564, 13.738], [10.361, 1.303, 14.28], [5.284, 4.136, 15.262], [1.247, 2.147, 19.045], [8.218, 8.282, 14.758]]}, "run_times": ["melt and quench of 2 cells with the learned potential PET-MAD, 64 runs (156 atoms): 2,024 to 5,084 s each on 4 vCPUs (AMD EPYC, Intel Xeon).", "r²SCAN relaxation, 128 runs (156 atoms): 91 to 918 s each on 16 vCPUs (AMD EPYC, Intel Xeon).", "HSE06 single point, 4 runs (156 atoms): 401 to 711 s each on 16 vCPUs (AMD EPYC, Intel Xeon)."]}